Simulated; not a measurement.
{"material": "amorphous SiO₂/largely crystalline HfO₂ with an oxide layer of 75% Sc and 25% C", "family": "dipole layers between amorphous silica and largely crystalline hafnia", "design": {"dopant": "Sc", "codopant": "C", "share": 25}, "added_cations_1e14_per_cm2": {"C": 1.81, "Sc": 5.44}, "method": "Learned potentials made this structure. NEP89 quenched the two films, and PET-MAD relaxed them, and then, with every mass set to 25 u, melted the middle of the stack at 5000 K, held it at 3200 K for 4.5 ps, cooled it to 1400 K in 9 ps and then to 100 K, and relaxed it. r²SCAN at 500 eV (PAW, Γ point, dipole correction) then relaxed it for up to 12 steps, towards 0.12 eV/Å. Atoms tagged 0 stayed where the potentials put them, and those tagged 2 moved as one body. The undoped stacks' and crystalline oxides' values were calculated beforehand in the DFT code, with the same PAW files. A threshold shift is the vacuum step of a blank, which is the same stack with a layer of HfO₂, less this stack's. In trials with C alone, no chain of bonds joined the silica to the hafnia in 12 of 16 cells. The shift of such a cell is that of two separate faces with the oxide between them, and not of a bonded gate stack. About half of the carbon was free CO₂.", "check_against_measurements": "This method missed its check: for six elements, differences between mean shifts were 0.32 V off, where 0.25 was allowed and predicting no change gives 0.44. That supports a large change's direction, and not its size. The other quantities are unchecked. No measured shift was compared for C. Measured with Sc alone, in other stacks: −0.05 V for a whole film of its oxide, with fixed charge taken out (Adachi et al., ECS Transactions 11(4), 157, 2007).", "limits": "There is no silicon channel, gate metal or fixed charge, and the layer was put at the interface by hand. The potentials have no explicit long-range electrostatics. PET-MAD's energies favour large dipoles more than r²SCAN's do, so it probably exaggerates differences between layers. The slab's free faces can set its gap. The melt's height is fixed by an assumed volume for each oxide, which the added thickness mostly repeats.", "note": "This is one small glass. Its step scatters from glass to glass by 0.6 to 1.2 V, depending on the layer, so only the mean of many is a prediction. A state's shares are as the DFT code divides it among the atoms, and another division would give other shares.", "zero_of_the_shifts": "The blank only adds HfO₂ to HfO₂, which should shift nothing, yet its vacuum step lies 0.26 ± 0.05 V from that of the stack with no layer, for an unknown cause. So the zero of these shifts is unsure by about that much, and those from the blank were mostly more negative than the measured ones. This layer's mean shift is negative from the blank and positive from the stack with no layer, so the calculation doesn't show which way it moves a threshold.", "threshold_shift_of_all_cells_V": {"mean": -0.112, "standard_error": 0.085, "cells": 128, "mean_from_the_stack_with_no_layer": 0.152}, "r2SCAN": {"vacuum_step_hafnia_less_silica_eV": -1.133, "slab_gap_eV": 4.361, "highest_filled_state_shares": {"O": 0.93, "Si": 0.01, "Hf": 0.04, "C": 0.0, "Sc": 0.02}, "lowest_empty_state_shares": {"O": 0.4, "Si": 0.0, "Hf": 0.56, "C": 0.0, "Sc": 0.03}, "threshold_shift_V": -0.486, "largest_force_left_eV_per_angstrom": 0.148, "dopants": {"C": {"effective_coordination_number": 2.42, "oxygen_bond_angstrom": 1.218, "share_of_its_oxygens_on_Si": 0.2, "share_of_its_oxygens_on_Hf": 0.2}, "Sc": {"effective_coordination_number": 4.9, "oxygen_bond_angstrom": 2.075, "share_of_its_oxygens_on_Si": 0.25, "share_of_its_oxygens_on_Hf": 0.75}}, "Si_O_Si_bridges": 44, "oxygens_on_one_Si": 8, "O_O_bonds": 0}, "structure_from_the_learned_potentials": {"cell_angstrom": [10.5, 10.5, 29.0], "elements": "O O O O O O Si Si O Si Si O Si Si O O O Si O O O O O Si O Si O O O O O O Si O O Si Si Si O Si O O O O Si O O O Si O O Si Si Si O Si O O O Si O Si O O O Si O O O Si O O O Hf O Hf O O Hf O O O O O Hf Hf O O O O O O Hf O Hf O O O O Hf O O O O O O Hf Hf Hf Hf O O Hf O O O Hf Hf O O O Hf O O O Hf Hf Hf O Hf O O O Hf Hf O O Hf O O O O O Hf C Sc O O Sc O O Sc Sc O O O O O O C O O Sc O Sc", "tags": "010010110101110000001111100001100101110110010101000011100010001111111111211221122212122212112112111122211112121122222122212122222121121112112111111111111111111111111", "positions_angstrom": [[6.141, 8.973, 7.308], [10.328, 3.613, 12.205], [9.391, 1.949, 9.068], [10.166, 5.298, 6.262], [0.886, 7.735, 9.864], [6.963, 2.756, 8.421], [8.349, 3.196, 9.153], [0.919, 0.6, 13.629], [1.742, 6.793, 5.49], [4.4, 8.805, 10.52], [8.683, 5.002, 6.868], [8.893, 0.449, 11.115], [8.711, 3.592, 12.174], [5.297, 8.628, 15.593], [5.403, 3.307, 6.463], [3.148, 7.397, 7.667], [1.824, 9.548, 7.992], [3.17, 6.574, 6.262], [3.683, 3.306, 8.441], [4.172, 9.455, 9.058], [5.801, 9.141, 11.28], [8.252, 2.25, 12.991], [1.052, 5.887, 11.653], [3.458, 3.265, 10.093], [4.361, 7.159, 10.336], [0.199, 6.823, 6.013], [8.494, 9.266, 6.584], [4.538, 7.1, 5.534], [6.724, 8.22, 5.013], [1.965, 3.671, 10.611], [0.106, 4.688, 16.466], [7.877, 6.436, 6.647], [0.592, 8.653, 8.578], [4.438, 4.478, 10.641], [10.077, 9.801, 9.062], [9.043, 0.42, 9.518], [0.178, 7.174, 11.21], [6.479, 8.916, 12.733], [7.638, 0.006, 8.823], [7.774, 6.293, 11.711], [5.061, 0.157, 18.342], [3.407, 5.007, 6.514], [8.854, 4.558, 8.442], [0.205, 8.246, 12.379], [5.357, 8.448, 5.952], [8.084, 5.001, 12.684], [4.016, 9.436, 6.294], [3.846, 0.917, 13.384], [8.147, 7.855, 5.802], [7.968, 3.675, 6.183], [6.979, 1.038, 6.475], [7.304, 10.127, 7.296], [3.171, 0.705, 11.924], [5.182, 5.767, 9.954], [5.451, 8.846, 13.995], [4.506, 4.257, 7.43], [0.11, 7.644, 7.415], [5.345, 5.358, 8.343], [7.238, 7.492, 12.654], [3.329, 9.028, 7.742], [9.567, 7.525, 5.034], [6.842, 2.643, 6.811], [8.083, 3.444, 10.702], [9.839, 0.234, 13.581], [3.327, 9.637, 11.427], [8.572, 0.677, 12.664], [3.704, 1.79, 10.782], [4.802, 7.0, 15.609], [6.656, 5.948, 10.588], [1.276, 4.317, 11.937], [9.133, 6.704, 10.928], [1.542, 0.887, 12.157], [10.361, 3.616, 23.985], [6.821, 9.622, 18.447], [2.798, 4.87, 16.149], [10.359, 10.306, 22.46], [5.11, 9.188, 22.172], [8.435, 5.598, 18.108], [4.937, 6.494, 19.867], [5.109, 6.466, 21.973], [5.11, 3.936, 22.163], [6.858, 3.617, 23.982], [4.092, 9.487, 16.219], [8.609, 9.192, 22.167], [5.1, 1.51, 19.85], [6.859, 5.055, 22.453], [10.362, 6.422, 23.925], [10.357, 1.173, 23.936], [6.856, 0.044, 20.278], [1.609, 9.186, 22.168], [10.288, 5.267, 20.268], [1.38, 2.668, 17.893], [1.609, 7.714, 23.556], [10.45, 2.542, 20.031], [3.549, 3.659, 17.919], [8.61, 3.941, 22.171], [5.036, 5.197, 18.294], [3.388, 0.089, 20.304], [2.326, 7.62, 18.004], [8.32, 7.213, 16.606], [5.117, 1.215, 21.976], [8.61, 6.469, 21.97], [3.356, 8.862, 23.987], [5.387, 2.754, 18.171], [3.362, 5.324, 20.387], [6.859, 2.674, 20.192], [6.888, 4.052, 18.671], [1.61, 2.467, 23.561], [8.818, 6.598, 19.875], [5.109, 7.716, 23.559], [3.314, 2.56, 19.651], [1.683, 5.194, 18.469], [10.362, 5.053, 22.453], [3.36, 6.42, 23.929], [1.614, 6.464, 21.971], [10.358, 8.864, 23.984], [3.359, 10.301, 22.459], [3.478, 9.237, 18.674], [6.859, 6.423, 23.928], [6.86, 8.865, 23.985], [8.611, 1.221, 21.976], [1.577, 1.365, 19.714], [1.611, 3.934, 22.167], [6.856, 1.206, 15.622], [3.361, 3.614, 23.984], [3.36, 5.052, 22.454], [8.609, 7.719, 23.555], [5.111, 2.469, 23.558], [3.362, 1.172, 23.928], [8.686, 1.521, 19.84], [1.606, 1.214, 21.978], [5.402, 8.142, 18.797], [8.206, 8.122, 18.634], [6.86, 10.307, 22.46], [1.29, 6.348, 16.747], [9.019, 7.578, 14.872], [1.702, 6.928, 14.841], [8.61, 2.468, 23.562], [8.61, 0.168, 18.264], [7.096, 3.453, 16.117], [6.864, 1.174, 23.936], [0.015, 7.784, 19.892], [5.196, 5.171, 14.457], [1.757, 6.63, 19.883], [6.982, 2.326, 15.866], [3.208, 0.66, 15.219], [3.38, 2.347, 16.331], [7.388, 10.193, 13.086], [3.122, 5.59, 14.331], [1.605, 9.871, 14.46], [3.349, 7.889, 20.227], [10.266, 9.324, 18.623], [1.443, 3.247, 15.911], [6.874, 5.543, 20.242], [8.574, 2.971, 18.364], [1.643, 10.285, 18.376], [6.724, 8.717, 16.426], [2.182, 4.247, 13.289], [10.32, 0.056, 20.294], [5.666, 6.01, 15.257], [1.255, 1.787, 14.659], [6.812, 6.0, 15.747], [0.26, 8.281, 14.28], [10.292, 7.741, 17.075], [10.386, 3.984, 18.52]]}, "structure_after_r2SCAN": {"cell_angstrom": [10.5, 10.5, 29.0], "elements": "O O O O O O Si Si O Si Si O Si Si O O O Si O O O O O Si O Si O O O O O O Si O O Si Si Si O Si O O O O Si O O O Si O O Si Si Si O Si O O O Si O Si O O O Si O O O Si O O O Hf O Hf O O Hf O O O O O Hf Hf O O O O O O Hf O Hf O O O O Hf O O O O O O Hf Hf Hf Hf O O Hf O O O Hf Hf O O O Hf O O O Hf Hf Hf O Hf O O O Hf Hf O O Hf O O O O O Hf C Sc O O Sc O O Sc Sc O O O O O O C O O Sc O Sc", "tags": "010010110101110000001111100001100101110110010101000011100010001111111111211221122212122212112112111122211112121122222122212122222121121112112111111111111111111111111", "positions_angstrom": [[6.141, 8.973, 7.308], [10.344, 3.608, 12.142], [9.391, 1.949, 9.068], [10.166, 5.298, 6.262], [0.944, 7.693, 9.811], [6.963, 2.756, 8.421], [8.349, 3.193, 9.153], [1.016, 0.613, 13.551], [1.742, 6.793, 5.49], [4.478, 8.819, 10.499], [8.683, 5.002, 6.868], [8.931, 0.454, 11.102], [8.726, 3.584, 12.162], [5.404, 8.67, 15.362], [5.403, 3.307, 6.463], [3.148, 7.397, 7.667], [1.824, 9.548, 7.992], [3.17, 6.574, 6.262], [3.683, 3.306, 8.441], [4.172, 9.455, 9.058], [5.926, 9.215, 11.126], [8.306, 2.239, 12.993], [1.126, 5.894, 11.654], [3.491, 3.268, 10.086], [4.441, 7.166, 10.365], [0.199, 6.823, 6.013], [8.494, 9.266, 6.584], [4.538, 7.1, 5.534], [6.724, 8.22, 5.013], [2.002, 3.659, 10.617], [0.335, 4.885, 16.117], [7.877, 6.436, 6.647], [0.592, 8.653, 8.578], [4.459, 4.491, 10.644], [10.077, 9.801, 9.062], [9.047, 0.422, 9.51], [0.24, 7.171, 11.172], [6.552, 8.947, 12.593], [7.638, 0.006, 8.823], [7.836, 6.278, 11.661], [5.296, 0.342, 17.972], [3.407, 5.007, 6.514], [8.854, 4.558, 8.442], [0.276, 8.32, 12.253], [5.357, 8.448, 5.952], [8.124, 5.004, 12.658], [4.016, 9.436, 6.294], [3.933, 0.988, 13.303], [8.147, 7.855, 5.802], [7.968, 3.675, 6.183], [6.979, 1.038, 6.475], [7.304, 10.127, 7.296], [3.249, 0.716, 11.87], [5.23, 5.762, 9.951], [5.427, 8.881, 13.761], [4.506, 4.257, 7.43], [0.11, 7.644, 7.415], [5.345, 5.358, 8.343], [7.258, 7.504, 12.534], [3.329, 9.028, 7.742], [9.567, 7.525, 5.034], [6.842, 2.643, 6.811], [8.072, 3.417, 10.702], [9.934, 0.232, 13.536], [3.433, 9.632, 11.443], [8.644, 0.675, 12.652], [3.776, 1.787, 10.722], [4.952, 7.047, 15.417], [6.722, 5.906, 10.538], [1.29, 4.312, 11.923], [9.206, 6.668, 10.892], [1.619, 0.9, 12.072], [10.588, 3.815, 23.606], [7.05, 9.801, 18.059], [3.034, 5.066, 15.832], [10.586, 10.506, 22.08], [5.336, 9.387, 21.793], [8.7, 5.754, 17.759], [5.169, 6.671, 19.501], [5.336, 6.665, 21.594], [5.337, 4.136, 21.784], [7.084, 3.816, 23.603], [4.227, 9.518, 16.048], [8.836, 9.391, 21.788], [5.314, 1.689, 19.474], [7.086, 5.254, 22.074], [10.589, 6.622, 23.546], [10.584, 1.372, 23.557], [7.102, 0.223, 19.889], [1.835, 9.386, 21.789], [10.51, 5.458, 19.903], [1.609, 2.88, 17.558], [1.835, 7.913, 23.177], [10.648, 2.72, 19.661], [3.733, 3.858, 17.59], [8.837, 4.141, 21.791], [5.247, 5.38, 17.944], [3.611, 0.275, 19.928], [2.49, 7.822, 17.671], [8.485, 7.294, 16.263], [5.344, 1.415, 21.596], [8.836, 6.668, 21.591], [3.583, 9.062, 23.608], [5.59, 2.94, 17.809], [3.589, 5.503, 20.014], [7.075, 2.858, 19.828], [7.097, 4.212, 18.317], [1.836, 2.667, 23.182], [9.048, 6.786, 19.51], [5.336, 7.915, 23.18], [3.533, 2.743, 19.312], [1.904, 5.37, 18.126], [10.588, 5.252, 22.074], [3.587, 6.619, 23.549], [1.841, 6.663, 21.591], [10.584, 9.063, 23.604], [3.586, 10.5, 22.079], [3.704, 9.408, 18.323], [7.086, 6.622, 23.548], [7.087, 9.064, 23.606], [8.837, 1.42, 21.596], [1.793, 1.568, 19.32], [1.838, 4.134, 21.787], [6.468, 1.186, 15.368], [3.588, 3.813, 23.604], [3.587, 5.252, 22.074], [8.835, 7.918, 23.176], [5.338, 2.668, 23.178], [3.589, 1.371, 23.549], [8.901, 1.684, 19.449], [1.832, 1.414, 21.599], [5.647, 8.334, 18.478], [8.439, 8.294, 18.247], [7.086, 10.506, 22.081], [1.528, 6.516, 16.414], [9.095, 7.499, 14.494], [1.908, 7.046, 14.499], [8.837, 2.668, 23.183], [8.834, 0.34, 17.854], [7.212, 3.374, 15.597], [7.091, 1.373, 23.556], [0.24, 7.959, 19.447], [5.373, 5.319, 14.126], [1.98, 6.816, 19.522], [6.826, 2.284, 15.482], [3.312, 0.749, 15.134], [3.569, 2.539, 16.011], [7.473, 10.174, 13.064], [3.29, 5.728, 14.0], [1.739, 9.906, 14.356], [3.576, 8.061, 19.866], [10.508, 9.513, 18.184], [1.666, 3.46, 15.493], [7.104, 5.725, 19.868], [8.772, 3.137, 17.977], [1.896, 10.502, 17.954], [6.884, 8.798, 16.072], [2.175, 4.223, 13.299], [10.549, 0.227, 19.883], [5.82, 6.08, 15.015], [1.332, 1.798, 14.575], [6.938, 6.011, 15.567], [0.345, 8.349, 14.169], [10.503, 7.969, 16.55], [10.591, 4.158, 18.149]]}, "run_times": ["melt and quench of 2 cells with the learned potential PET-MAD, 64 runs (165 atoms): 2,082 to 5,912 s each on 4 vCPUs (AMD EPYC, Intel Xeon).", "r²SCAN relaxation, 128 runs (165 atoms): 123 to 1,053 s each on 16 vCPUs (AMD EPYC, Intel Xeon).", "HSE06 single point, 4 runs (165 atoms): 531 to 640 s each on 16 vCPUs (AMD EPYC, Intel Xeon)."]}